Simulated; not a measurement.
{"formula": "Zn2SnSiAs4", "space_group": "I-4", "property": "point defect", "of": {"defect": "interstitial H"}, "method": {"name": "HSE06 supercell at one k-point, with the atoms held where r²SCAN left them after a search in PBEsol, and corrected for its size", "program": "VASP 6.6.1, with our DFT code for the band gap and the permittivities, and pydefect 0.10.1 for the correction", "known_error": "Hydrogen's levels were 0.09 eV from measured ones on average in eight semiconductors."}, "notes": ["Charges from +1 to −1 were calculated, in a supercell of 48 atoms whose images lie 10.7 Å apart. There, at one mean-value k-point, away from Γ, VASP relaxed ten defect structures with PBEsol, and then, with r²SCAN, the best at each charge that the defect held. A relaxation stops, often at its first step in the second functional, once it is predicted to gain under 4 meV more in the first or 8 meV in the second, and that gain is counted. One that runs out of steps may have up to 50 meV left. The size correction (after Kumagai and Oba) uses a static permittivity of 14.0 to 14.2 by axis.", "Only its likeliest places were calculated, so a lower one may have been missed. Only the nearest neighbours are listed, so longer bonds may be left out."], "structure": {"cell": {"a": 5.733, "c": 11.356}, "sites": [["Zn", "2a", 0, 0, 0], ["Zn", "2c", 0, 0.5, 0.25], ["Sn", "2b", 0, 0, 0.5], ["Si", "2d", 0, 0.5, 0.75], ["As", "8g", 0.2297, 0.2454, 0.8672]], "relaxed_in": "r²SCAN", "starting_structure": "a calculated one from the Open Quantum Materials Database"}, "values": {"host_band_gap_eV": 1.36, "stable_charges": [1, -1], "transition_levels": [{"charges": "+1/-1", "above_valence_band_eV": 0.9, "below_conduction_band_eV": 0.47}]}, "ground_state": {"method": "r²SCAN", "program": "our DFT code", "energy_above_hull_meV_per_atom": 7, "magnetic_order": "none"}, "notes_on_the_results": {"notes": ["VASP then ran HSE06 on two of the defect's structures and on the perfect cell, with the atoms held. Those are the states that were stable in r²SCAN or might become so, and the hybrid hasn't tested any other charge. The valence-band top is the perfect cell's highest level, moved by r²SCAN's step from its k-point to the true top, and the gap of 1.4 eV is HSE06's by our DFT code. These values leave out spin–orbit coupling, which narrows the ground state's gap by 0.10 eV.", "As the Fermi level rises through the gap, the defect's charge goes from +1 to −1. (+1/−1) lies 0.90 eV above the valence-band top and 0.47 eV below the conduction-band bottom. It takes more than one electron at once (negative U), and there the charge 0 lies 0.46 eV higher by a hydrogen-like estimate.", "Counting from the valence-band top, the study from r²SCAN's energies, in the same gap, has (+1/−1) at 0.80 eV.", "At a charge of +1, it has 1 As at 1.54 Å. At a charge of −1, it has 1 Si at 1.52 Å.", "The remaining notes are on the crystal's structure and ground state.", "At its size, the gap in r²SCAN is typically 20 to 40% too narrow, by our tests, and can be under half the real one."]}, "run_times": {"this_property": ["Our DFT code, r²SCAN single point (8 atoms, 4×4×4 k-mesh): 9 s on 4 vCPUs (AMD EPYC).", "Our DFT code, HSE06 single point with band energies (8 atoms, 75 k-points, bands at 3 k-points): 60 s on 16 vCPUs (AMD EPYC).", "Our DFT code, r²SCAN single point with band energies (8 atoms, 5×5×5 k-mesh, bands at 4 k-points): 12 s on 4 vCPUs (AMD EPYC).", "Our DFT code, r²SCAN DFPT Γ-point phonons, permittivity and Born charges with their ground state (8 atoms, 128 k-points, further k-points of its own for the field's response): 63 s on 16 vCPUs (AMD EPYC).", "pydefect, finite-size charge corrections, 12 runs: 2 to 3 s each on 4 vCPUs (AMD EPYC), summing to 25 s.", "Its runs, timed or not, include those on the perfect crystal, and the semilocal search for the defect's structures."]}}